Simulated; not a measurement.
{"formula": "YZrP", "space_group": "I4/mmm", "property": "electric field gradients and quadrupole couplings", "method": {"name": "r²SCAN", "program": "dft", "known_error": "These runs use the DFT code's usual PAW data, as the ground state did."}, "notes": ["The gradients are for atoms at rest. Vzz is the tensor's principal value of largest size. A coupling is the size of eQVzz/h, for the isotope's tabulated quadrupole moment Q (Stone, IAEA, INDC(NDS)-0833, 2021).", "The gradients are those of the magnetic state, whose order, uneven filling of the orbitals or slight distortion can give a site a gradient or an asymmetry that the structure's symmetry forbids. Where it makes a site's atoms differ, the largest is given. An NQR line leaves out the hyperfine field of that order, which would split it."], "caution": "Some of these results are doubtful; see the notes after them.", "structure": {"cell": {"a": 4.011, "c": 15.608}, "sites": [["Y", "4e", 0, 0, 0.1787], ["Zr", "4c", 0, 0.5, 0], ["P", "4e", 0, 0, 0.3707]], "relaxed_in": "r²SCAN", "starting_structure": "a calculated one from the Alexandria database"}, "values": {"sites": {"Y": {"Vzz_1e21_V_per_m2": -3.75, "asymmetry": 0.0}, "Zr": {"Vzz_1e21_V_per_m2": -3.88, "asymmetry": 0.81, "Vzz_axis": "along c", "isotope": "91Zr", "quadrupole_coupling_size_MHz": 16.5, "highest_NQR_line_MHz": 4.51}, "P": {"Vzz_1e21_V_per_m2": 0.57, "asymmetry": 0.0}}}, "ground_state": {"method": "r²SCAN", "program": "dft", "energy_above_hull_meV_per_atom": 73, "magnetic_order": "ferromagnetic", "kind_of_order_is_decided_in_this_method": false}, "notes_on_the_results": {"notes": ["At Y and P, a coarser mesh of k-points may change the gradient by up to a quarter, or by 0.04 × 10²¹ V/m² where it is small.", "Where the asymmetry is near 1, Vzz's sign and axis say little.", "The remaining notes are on the crystal's structure and ground state.", "The magnetic order is undecided, since the lowest states are too close to rank with confidence. DFT often gives a metal weak moments that the real one lacks, so this one's may not be real."]}, "run_times": {"this_property": ["r²SCAN single point with electric field gradients (6 atoms, 3,087 k-points, spin-polarised): 2.0 min on 4 vCPUs (Intel Xeon).", "r²SCAN single point with electric field gradients on a coarser k-mesh as a check (6 atoms, 1,600 k-points, spin-polarised): 52 s on 4 vCPUs (Intel Xeon).", "Together these used 11 vCPU-minutes."]}}